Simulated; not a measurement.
{"formula": "Li2IrO3", "space_group": "C2/m", "property": "the thermal expansion, the Grüneisen parameter, and the volume and bulk modulus when warm", "method": {"name": "quasi-harmonic phonons, starting from the crystal as relaxed in r²SCAN", "program": "The DFT code; the learned potential PET-OMat", "settings": {"functional": "r2SCAN", "axes": false}, "run_in": "r²SCAN", "as_run": ["Thermal expansion, quasi-harmonic to first order, in the DFT code with r²SCAN. The expansion isn't settled, since a deformation that keeps the crystal's symmetry lowers its energy, or costs next to nothing, at rest or under a slight strain. In a magnet that may only mean that small strains put the electrons in another state."], "in_general": "Phonons at a few wavevectors are calculated with the crystal pulled and pushed, after relaxing it in the chosen functional. Grüneisen's relation gives the expansion, at the volume of 0 K. Further anharmonicity and magnetic disorder are left out. For 50 simple crystals at 300 K, PBEsol and r²SCAN were typically 5–10% off measurement, and one time in ten a quarter off (Adachi, 2009; Corruccini and Gniewek, 1961; others). The DFT code gives the forces and stresses. Our own scripts take the compliance and the phonons by finite differences, and sum over the modes. Learned potentials, on structures that they relaxed, usually guide the choice of wavevectors and swelling."}, "structure": {"cell": {"a": 5.051, "b": 8.872, "c": 5.097, "beta": 108.97}, "sites": [["Li", "2a", 0, 0, 0], ["Li", "2d", 0, 0.5, 0.5], ["Li", "4g", 0, 0.3426, 0], ["Ir", "4h", 0, 0.17, 0.5], ["O", "4i", 0.2334, 0, 0.7318], ["O", "8j", 0.25, 0.1702, 0.2613]], "relaxed_in": "r²SCAN", "starting_structure": "a calculated one from the Open Quantum Materials Database"}, "values": {"mean_linear_thermal_expansion_at_300_K_by_r²SCAN_in_10⁻⁶/K": null, "mean_linear_thermal_expansion_from_300_to_1000_K_by_r²SCAN_in_10⁻⁶/K": null, "mean_Grüneisen_parameter_at_300_K_by_r²SCAN": null, "thermal_pressure_coefficient_at_300_K_by_r²SCAN_in_MPa/K": null, "Reuss_bulk_modulus_at_300_K_by_r²SCAN_in_GPa": null, "heat_capacity_at_constant_pressure_at_300_K_by_r²SCAN_in_J/(K·mol_of_atoms)": null, "volume_at_300_K_with_vibrations_by_r²SCAN_in_Å³_per_atom": null, "mean_linear_thermal_expansion_at_300_K_in_the_full_quasi-harmonic_approximation_by_r²SCAN_in_10⁻⁶/K": null, "share_of_the_positive_part_of_the_expansion_at_300_K_that_modes_with_a_negative_Grüneisen_parameter_cancel_by_r²SCAN_in_%": null}, "notes_on_the_results": {"notes": ["Thermal expansion, quasi-harmonic to first order, in the DFT code with r²SCAN. The expansion isn't settled, since a deformation that keeps the crystal's symmetry lowers its energy, or costs next to nothing, at rest or under a slight strain. In a magnet that may only mean that small strains put the electrons in another state."]}, "run_times": {"this_calculation": ["The learned potential PET-OMat, relaxation, and quasi-harmonic phonons in supercells (12-atom unit cell): 68 s on 4 vCPUs (AMD EPYC).", "r²SCAN single point, 43 runs (24 atoms, 320 k-points, spin-polarised): 25 s to 1.9 min each on 16 vCPUs, summing to 27 min.", "Together these used 7.4 vCPU-hours."]}}